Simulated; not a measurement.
{"formula": "MnSb2S4", "space_group": "C2/m", "property": "Raman spectrum", "method": {"name": "harmonic modes at Γ, from force constants by displacements in r²SCAN+rVV10, and Raman tensors by perturbation theory in PBEsol, with Placzek's formula for a powder's areas at 532 nm and 300 K, off resonance", "program": "The DFT code, with our own scripts for the modes, their symmetries and their areas", "known_error": "In our tests on 11 magnets with a gap, ten of them with a U, half of 62 measured Raman lines were met within 1.2%, and nine in ten within 3.8%."}, "notes": ["Strongest means of largest area. Widths aren't calculated, and a narrow line may stand taller.", "At third order the DFT code takes a magnet only in a GGA without a U, whose gap is usually far too narrow, and the response may then be several times too large.", "Only a few kinds of bond are examined in naming a mode's motion, so it may also stretch others.", "The magnetic order has less symmetry than the atoms, and the modes are averaged over its domains, so any splitting that it causes is left out.", "Scattering by magnons is left out.", "The values leave out spin–orbit coupling.", "The remaining notes are on the crystal's structure and ground state.", "A non-collinear magnetic order, of which none was calculated, may be lower.", "Without a U, the gap in r²SCAN+rVV10 of a compound with moments on an open d shell can be several times too narrow.", "r²SCAN+rVV10 can choose the wrong magnetic order, or give one to a crystal that really has none."], "caution": "Some of these results are doubtful; see the notes after them.", "values": {"lines_allowed_by_symmetry": 18, "strongest_line_cm-1": null, "strongest_line_percent_of_area": null, "strongest_line_efficiency_1e-9_per_cm_per_sr": null, "total_efficiency_1e-9_per_cm_per_sr": null, "lines": [{"frequency_cm-1": 46, "symmetry": "Bg", "area_percent_of_strongest": null, "kinetic_energy_and_motion": "Sb 94%"}, {"frequency_cm-1": 59, "symmetry": "Bg", "area_percent_of_strongest": null, "kinetic_energy_and_motion": "Sb 94%"}, {"frequency_cm-1": 74, "symmetry": "Ag", "area_percent_of_strongest": null, "kinetic_energy_and_motion": "Sb 85%, S 15%"}, {"frequency_cm-1": 86, "symmetry": "Ag", "area_percent_of_strongest": null, "kinetic_energy_and_motion": "Sb 82%, S 18%"}, {"frequency_cm-1": 96, "symmetry": "Ag", "area_percent_of_strongest": null, "kinetic_energy_and_motion": "Sb 75%, S 25%"}, {"frequency_cm-1": 112, "symmetry": "Ag", "area_percent_of_strongest": null, "kinetic_energy_and_motion": "Sb 82%, S 18%"}, {"frequency_cm-1": 152, "symmetry": "Ag", "area_percent_of_strongest": null, "kinetic_energy_and_motion": "S 92%; stretches Mn–S"}, {"frequency_cm-1": 173, "symmetry": "Bg", "area_percent_of_strongest": null, "kinetic_energy_and_motion": "S 99%"}, {"frequency_cm-1": 178, "symmetry": "Ag", "area_percent_of_strongest": null, "kinetic_energy_and_motion": "S 94%; stretches Mn–S"}, {"frequency_cm-1": 189, "symmetry": "Bg", "area_percent_of_strongest": null, "kinetic_energy_and_motion": "S 100%; stretches Mn–S"}, {"frequency_cm-1": 212, "symmetry": "Bg", "area_percent_of_strongest": null, "kinetic_energy_and_motion": "S 95%; stretches Sb–S"}, {"frequency_cm-1": 217, "symmetry": "Bg", "area_percent_of_strongest": null, "kinetic_energy_and_motion": "S 95%; stretches Sb–S"}, {"frequency_cm-1": 252, "symmetry": "Ag", "area_percent_of_strongest": null, "kinetic_energy_and_motion": "S 100%; stretches Mn–S"}, {"frequency_cm-1": 263, "symmetry": "Ag", "area_percent_of_strongest": null, "kinetic_energy_and_motion": "S 99%; stretches Mn–S"}, {"frequency_cm-1": 276, "symmetry": "Ag", "area_percent_of_strongest": null, "kinetic_energy_and_motion": "S 84%, Sb 16%; stretches Sb–S"}, {"frequency_cm-1": 283, "symmetry": "Ag", "area_percent_of_strongest": null, "kinetic_energy_and_motion": "S 80%, Sb 20%; stretches Sb–S"}, {"frequency_cm-1": 295, "symmetry": "Ag", "area_percent_of_strongest": null, "kinetic_energy_and_motion": "S 88%; stretches Sb–S"}, {"frequency_cm-1": 310, "symmetry": "Ag", "area_percent_of_strongest": null, "kinetic_energy_and_motion": "S 88%; stretches Sb–S"}], "optical_modes_by_where_symmetry_allows_them": {"Raman": "12Ag + 6Bg", "infrared": "7Au + 14Bu"}, "mean_electronic_permittivity_in_PBEsol": null}, "structure": {"cell": {"a": 12.557, "b": 3.802, "c": 15.062, "beta": 113.94}, "sites": [["Mn", "2a", 0, 0, 0], ["Mn", "2c", 0, 0, 0.5], ["Sb", "4i", 0.2312, 0, 0.3736], ["Sb", "4i", 0.3546, 0, 0.1306], ["S", "4i", 0.0069, 0, 0.1674], ["S", "4i", 0.1608, 0, 0.6724], ["S", "4i", 0.3441, 0, 0.9623], ["S", "4i", 0.3876, 0, 0.5412]], "relaxed_in": "r²SCAN+rVV10", "starting_structure": "a calculated one from the Materials Project"}, "ground_state": {"method": "r²SCAN+rVV10", "program": "dft", "energy_above_hull_meV_per_atom": 2, "magnetic_order": "antiferromagnetic"}, "notes_on_the_results": {"notes": ["The program's own bound on the numerical error of the Raman tensors, in PBEsol, stayed over a quarter of their largest entry on the meshes that were tried. So the lines' areas, the permittivity and any longitudinal frequency are unsettled, and nothing that rests on them counts as a value.", "Its lines under 50 cm⁻¹ aren't counted among the strongest, in the shares or in the efficiencies. They lie close to the laser's own line, and their areas go nearly as the inverse square of an unsure frequency. As calculated, and in percent of the strongest line above 50 cm⁻¹, the area is 47 at 46 cm⁻¹.", "By the unsettled areas, the line of largest area above 50 cm⁻¹, at 295 cm⁻¹ and of symmetry Ag, has an efficiency of 33700 × 10⁻⁹ per cm and steradian, and 24% of the area of all the lines above 50 cm⁻¹. Together, they have 140186 × 10⁻⁹ per cm and steradian.", "The line at 276 cm⁻¹ is 70% as strong as the strongest, so the calculation's error could make them change places.", "In the vibration at 295 cm⁻¹, with the largest move of an atom taken as 0.1 Å, the first-order changes of length include −0.03 to +0.11 Å for Sb–S (2.48 to 2.59 Å long, and changing most at 2.49) and −0.02 to 0.00 Å for Mn–S (2.49 to 2.62 Å long, and changing most at 2.59).", "For the three strongest lines above 50 cm⁻¹ by the unsettled areas, the sites with at least 15% of the kinetic energy are: S4 (34%), S3 (30%) and S2 (18%) in the Ag line at 295 cm⁻¹; S1 (61%) in the Ag line at 276 cm⁻¹; S3 (59%) and S1 (39%) in the Ag line at 263 cm⁻¹. An element's sites are numbered in the structure's order.", "The Raman tensors hadn't settled with the k-points and the real-space grids. The DFT code bounds their error by 33% of the largest entry, and a strength goes as their square.", "With a least direct gap of only 0.88 eV in PBEsol, the Raman strengths are rough, and in our test a gap of 1.2 eV gave ZnO the wrong strongest line. They grow fast as a gap narrows, so any error in the gap shows in them, and a laser of 2.33 eV that is near the real gap, or above it, gives other strengths, by resonance.", "The lowest frequency is too near zero to tell whether the crystal would distort, since for such a vibration a real one under 20 cm⁻¹ can't be told from an imaginary one.", "In its harmonic spectrum, by frozen waves, a mode at Γ or on the zone's boundary is too soft, beside the calculation's noise, to be sure of its frequency or that it's real."]}, "run_times": {"this_property": ["r²SCAN+rVV10 finite-difference Γ-point phonons with their ground state, 2 runs (28 atoms, spin-polarised): 1.9 h (40 k-points) and 5.6 h (144 k-points) on 16 vCPUs (AMD EPYC).", "PBEsol single point, 2 runs (28 atoms, spin-polarised): 13 s (18 k-points) and 28 s (72 k-points) on 16 vCPUs (Intel Xeon).", "PBEsol DFPT Raman tensors and χ⁽²⁾ with their ground state (28 atoms, 24 k-points, 144-point k-mesh for the field's response in a reduced basis, spin-polarised): 90 min on 32 vCPUs (AMD EPYC).", "PBEsol DFPT Raman tensors and χ⁽²⁾ with their ground state, stopped by an error (28 atoms, 60 k-points, spin-polarised): 49 min on 16 vCPUs (Intel Xeon).", "PBEsol single point with band energies, 2 runs (28 atoms, 72 k-points, spin-polarised): 70 s (bands at 30 k-points) and 2.1 min (bands at 132 k-points) on 16 vCPUs (Intel Xeon).", "Together these used 182 vCPU-hours."]}}